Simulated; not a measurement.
{"property": "the equilibrium shape of a monolayer island, and the repulsion between steps, from series of vicinal faces", "crystal": "TiN, in the rock salt structure", "terrace": "(100)", "series": ["Steps on TiN(100), by the step's direction"], "method": "Plane-wave PAW DFT in VASP 6.6.1, in r²SCAN+rVV10, PBEsol, RPBE and LDA, with the datasets N and Ti_pv (made for PBE), a cutoff of 500 eV and 0.3 eV of first-order Methfessel–Paxton smearing, from which the energies are extrapolated to none. In rVV10, b is 11.95. PBEsol relaxed the atoms, keeping their symmetry, until no force passed 0.009 eV/Å, with rough real-space projectors and 16 to 55 k-points in the whole zone. Each method's energy is a single point on that structure, stretched to the method's own bulk lattice, on 80 to 264 k-points in PBEsol and as dense a mesh in the others. Each slab's energy includes a small correction for the truncation of its Ewald sum. The runs have no spin. There is no spin–orbit, zero-point or thermal term. No reconstruction was tried, though some real faces and edges have one. The slabs are about 18 Å thick.", "definitions": "A step's energy is that of a vicinal face, which is a regular staircase of steps one layer high, less that of its terraces, from flat slabs, for each length of step. Where an edge can end in several ways the lowest of those compared counts, with the chemical potentials midway between the pure elements' limits. Elastic and dipolar forces between steps add a strength over the squared width to the lone step's energy. The fit takes that form. Its ± adds in quadrature its standard error, from few points, and its change when the terraces' energy comes from the two flat slabs of the nearest thicknesses in place of a line through all. It leaves out other errors that the points share. These terraces are narrow, and electronic interactions, which can have either sign, may outweigh that term, so a strength isn't resolved if it's within about three errors of zero, or if the energies change little more with the width than in the numerical checks. The ratios and the shape use each step's widest terraces, and not the fit. The shape is Wulff's construction for a large island one layer high at 0 K, from these directions alone. At real temperatures kinks round its corners.", "known_errors": "This method missed our check against eight ratios of step energies from measured island shapes, which are at finite temperature. r²SCAN+rVV10's median error was 14% (PBEsol 12%, LDA 10%, RPBE 21%), against our mark of 5%, and 15% for guessing that all steps are alike. It was within 7% on Cu(111), Cu(100), Al(111) and Pb(111), and 22% high on Pt(111). Those figures are for Al's first slabs, which were 18 Å thick. At 24 Å, with a denser k-mesh and wider smearing, r²SCAN+rVV10's ratio for Al(111) goes from 3% low to 7% low, which puts the wrong step lowest. In PBEsol tests, steps' energies on Cu(111), Cu(100), Ru(0001), Mo(110) and Ir(111) stayed within ±1.5% in slabs 16 to 24 Å thick. Al's were up to 17% higher at 18 Å than at 24 Å with a denser k-mesh and wider smearing. From 24 to 36 Å, four of Al's then stayed within ±3%. One on Ir(110) varied by ±9% from 18 to 30 Å, one on Pb(100) by ±10% from 18 to 24 Å, and one on Pb(111) by ±13% from 18 to 36 Å. On wide terraces of Cu and Ag, a k-mesh 1.7 times as dense each way moved them by 1 to 3%. So a ratio within about 5% of one isn't resolved.", "steps": {"the step along [010]": {"vicinal_faces": ["(201)", "(301)", "(501)", "(601)"], "terraces'_widths_in_PBEsol_ang": [4.2, 6.3, 10.5, 12.6], "energies_meV_per_ang": {"r²SCAN+rVV10": [289.4, 262.3, 251.8, 242.9], "PBEsol": [281.0, 255.7, 244.8, 236.0], "RPBE": [231.7, 203.7, 192.0, 182.5], "LDA": [299.6, 274.3, 263.6, 255.3]}, "each_one's_largest_change_in_PBEsol_on_a_thinner_slab_or_a_coarser_k_mesh_meV_per_ang": [4.8, 7.0, 12.9, 18.1], "fitted_lone_step's_energy_meV_per_ang": {"r²SCAN+rVV10": "240.6 ± 6.6", "PBEsol": "234.1 ± 7.7", "RPBE": "180.3 ± 7.6", "LDA": "253.1 ± 7.7"}, "fitted_strength_of_repulsion_meV_ang": {"r²SCAN+rVV10": "879 ± 114", "PBEsol": "838 ± 123", "RPBE": "948 ± 130", "LDA": "818 ± 119"}, "sides_that_symmetry_makes_alike": 4, "share_of_the_island's_outline_percent": {"r²SCAN+rVV10": 68, "PBEsol": 100, "RPBE": 100, "LDA": 100}}, "the step along [011]": {"vicinal_faces": ["(3 -1 1)", "(5 -1 1)", "(7 -1 1)", "(9 -1 1)"], "terraces'_widths_in_PBEsol_ang": [4.5, 7.4, 10.4, 13.4], "energies_meV_per_ang": {"r²SCAN+rVV10": [318.5, 296.5, 278.6, 274.1], "PBEsol": [395.0, 374.3, 356.5, 351.4], "RPBE": [317.6, 297.1, 279.4, 274.0], "LDA": [424.2, 403.5, 385.8, 380.6]}, "each_one's_largest_change_in_PBEsol_on_a_thinner_slab_or_a_coarser_k_mesh_meV_per_ang": [0.7, 12.8, 18.0, 25.1], "fitted_lone_step's_energy_meV_per_ang": {"r²SCAN+rVV10": "271.8 ± 8.1", "PBEsol": "349.8 ± 9.0", "RPBE": "272.6 ± 8.9", "LDA": "379.0 ± 9.0"}, "fitted_strength_of_repulsion_meV_ang": {"r²SCAN+rVV10": "978 ± 190", "PBEsol": "940 ± 204", "RPBE": "968 ± 212", "LDA": "927 ± 202"}, "sides_that_symmetry_makes_alike": 4, "share_of_the_island's_outline_percent": {"r²SCAN+rVV10": 32, "PBEsol": 0, "RPBE": 0, "LDA": 0}}}, "lowest_step": {"r²SCAN+rVV10": "the step along [010]", "PBEsol": "the step along [010]", "RPBE": "the step along [010]", "LDA": "the step along [010]"}, "ratios_of_energies_to_that_of_the step along [010]": {"the step along [011]": {"r²SCAN+rVV10": 1.13, "PBEsol": 1.49, "RPBE": 1.5, "LDA": 1.49}}, "island's_greatest_width_divided_by_its_least": {"r²SCAN+rVV10": 1.16, "PBEsol": 1.41, "RPBE": 1.41, "LDA": 1.41}, "bulk_lattices_ang": {"r²SCAN+rVV10": {"a": 4.235}, "PBEsol": {"a": 4.211}, "RPBE": {"a": 4.28}, "LDA": {"a": 4.181}}, "doubts": ["Some of these results are doubtful; see the notes after them."], "notes_on_the_results": {"doubts": ["Of the (201) face: The thinner slab moves PBEsol's dipole of -0.018 debye by 0.009, so the dipoles are only rough.", "Of the (301) face: The thinner slab moves PBEsol's dipole of -0.008 debye by 0.024, so the dipoles are only rough.", "Of the (501) face: The thinner slab moves PBEsol's dipole of 0.004 debye by 0.019, so the dipoles are only rough.", "Of the (601) face: The thinner slab moves PBEsol's dipole of 0.008 debye by 0.023, so the dipoles are only rough."]}, "run_times": ["r²SCAN+rVV10 fit of a bulk lattice, in VASP, 2 runs (2 atoms): 189 to 1,588 s each on 16 vCPUs (AMD EPYC).", "PBEsol fit of a bulk lattice, in VASP, 2 runs (2 atoms): 48 to 453 s each on 16 vCPUs (AMD EPYC).", "RPBE fit of a bulk lattice, in VASP, 2 runs (2 atoms): 60 to 341 s each on 16 vCPUs (AMD EPYC).", "LDA fit of a bulk lattice, in VASP, 2 runs (2 atoms): 68 to 409 s each on 16 vCPUs (AMD EPYC).", "PBEsol relaxation of a slab, in VASP, 19 runs (31 to 102 atoms): 284 to 7,223 s each on 32 vCPUs (AMD EPYC, Intel Xeon).", "r²SCAN+rVV10 single point of a slab, in VASP, 22 runs (31 to 102 atoms): 229 to 13,166 s each on 32 vCPUs (AMD EPYC, Intel Xeon).", "PBEsol relaxation of a slab, in VASP, 14 runs (8 to 25 atoms): 217 to 1,966 s each on 16 vCPUs (AMD EPYC).", "r²SCAN+rVV10 single point of a slab, in VASP, 15 runs (8 to 25 atoms): 227 to 3,636 s each on 16 vCPUs (AMD EPYC).", "PBEsol single point of a slab, in VASP, 29 runs (31 to 102 atoms): 478 to 8,069 s each on 32 vCPUs (AMD EPYC, Intel Xeon).", "PBEsol single point of a slab, in VASP, 16 runs (8 to 25 atoms): 178 to 1,937 s each on 16 vCPUs (AMD EPYC).", "RPBE single point of a slab, in VASP, 10 runs (34 to 102 atoms): 747 to 7,818 s each on 32 vCPUs (AMD EPYC, Intel Xeon).", "RPBE single point of a slab, in VASP, 11 runs (8 to 25 atoms): 150 to 1,679 s each on 16 vCPUs (AMD EPYC, Intel Xeon).", "LDA single point of a slab, in VASP, 10 runs (34 to 102 atoms): 894 to 5,582 s each on 32 vCPUs (AMD EPYC, Intel Xeon).", "LDA single point of a slab, in VASP, 11 runs (8 to 25 atoms): 160 to 1,466 s each on 16 vCPUs (AMD EPYC, Intel Xeon).", "r²SCAN+rVV10 fit of a bond length, in VASP (2 atoms): 509 s on 16 vCPUs (AMD EPYC).", "PBEsol fit of a bond length, in VASP (2 atoms): 61 s on 16 vCPUs (AMD EPYC).", "RPBE fit of a bond length, in VASP (2 atoms): 78 s on 16 vCPUs (AMD EPYC).", "LDA fit of a bond length, in VASP (2 atoms): 56 s on 16 vCPUs (AMD EPYC)."]}